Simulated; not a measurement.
{"formula": "LiTlThS3", "space_group": "Cmcm", "property": "electric field gradients and quadrupole couplings", "method": {"name": "r²SCAN+rVV10", "program": "dft", "known_error": "In our tests on 74 crystals, 83 quadrupole couplings of various elements lay typically 10% from the measured ones, and within 25% four times in five, though small ones can be far off."}, "notes": ["The gradients are for atoms at rest. Vzz is the tensor's principal value of largest size. A coupling is the size of eQVzz/h, for the isotope's tabulated quadrupole moment Q (Stone, IAEA, INDC(NDS)-0833, 2021). A site's number counts its element's sites in the structure's order.", "Spin–orbit coupling is left out, which can move the gradients at and beside Tl and Th. In our tests it moved some heavy elements' by next to nothing, and Bi's in Bi₂Se₃ by over half.", "We haven't compared a gradient at Tl and Th with measurement, so the known error doesn't cover it.", "The remaining notes are on the crystal's structure and ground state.", "The gap in r²SCAN+rVV10 is typically 20 to 30% too narrow, by our tests."], "caution": "Some of these results are doubtful; see the notes after them.", "values": {"sites": {"Li": {"Vzz_1e21_V_per_m2": -0.081, "asymmetry": 0.53, "Vzz_axis": "along c", "isotope": "7Li", "quadrupole_coupling_size_MHz": 0.079, "highest_NQR_line_MHz": 0.041}, "Tl": {"Vzz_1e21_V_per_m2": 3.85, "asymmetry": 0.35}, "Th": {"Vzz_1e21_V_per_m2": -19.7, "asymmetry": 0.9, "isotope": "229Th", "quadrupole_coupling_size_MHz": 1478, "highest_NQR_line_MHz": 397}, "S1": {"Vzz_1e21_V_per_m2": -1.98, "asymmetry": 0.02, "isotope": "33S", "quadrupole_coupling_size_MHz": 3.33, "highest_NQR_line_MHz": 1.66}, "S2": {"Vzz_1e21_V_per_m2": 2.2, "asymmetry": 0.23, "isotope": "33S", "quadrupole_coupling_size_MHz": 3.69, "highest_NQR_line_MHz": 1.86}}}, "structure": {"cell": {"a": 4.18, "b": 13.298, "c": 10.841}, "sites": [["Li", "4c", 0, 0.4547, 0.25], ["Tl", "4c", 0, 0.7369, 0.25], ["Th", "4a", 0, 0, 0], ["S", "4c", 0, 0.0542, 0.25], ["S", "8f", 0, 0.3699, 0.0552]], "relaxed_in": "r²SCAN+rVV10", "starting_structure": "a calculated one from the Open Quantum Materials Database"}, "ground_state": {"method": "r²SCAN+rVV10", "program": "dft", "energy_above_hull_meV_per_atom": 45, "magnetic_order": "none"}, "notes_on_the_results": {"notes": ["Where the asymmetry is near 1, Vzz's sign and axis say little."]}, "run_times": {"this_property": ["r²SCAN+rVV10 single point with electric field gradients (12 atoms, 144 k-points): 24 s on 4 vCPUs (Intel Xeon)."]}}